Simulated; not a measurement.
{"formula": "Mg2AgGa", "space_group": "P4/mmm", "property": "plasma frequency and Fermi velocity", "method": {"name": "r²SCAN", "program": "The DFT code and BoltzTraP2 26.3.1", "known_error": "In our tests on 28 metals, its plasma frequencies missed the measured ones by 13% in the median and were mostly too high, most of all in the magnets Fe and FeSn, at 1.7 and 2.6 times the measured."}, "notes": ["BoltzTraP2 interpolated the bands from 640 irreducible k-points. The sums over the Fermi surface are at 300 K, without spin–orbit coupling. The plasma frequency is Drude's, unscreened. All electrons are taken to have one mean free path λ, which isn't calculated. Correlations that make electrons heavier are left out."], "structure": {"cell": {"a": 4.71, "c": 3.288}, "sites": [["Mg", "2e", 0, 0.5, 0.5], ["Ag", "1a", 0, 0, 0], ["Ga", "1c", 0.5, 0.5, 0]], "relaxed_in": "r²SCAN", "starting_structure": "a calculated one from the Alexandria database"}, "values": {"plasma_frequency_eV": 8.21, "rms_fermi_velocity_1e5_m_per_s": 12.8, "resistivity_times_mean_free_path_1e-16_ohm_m2": 9.72, "lowest_plasma_frequency_eV": 8.09, "highest_plasma_frequency_eV": 8.27, "resistivity_times_mean_free_path_along_best_axis_1e-16_ohm_m2": 9.6, "resistivity_times_mean_free_path_along_worst_axis_1e-16_ohm_m2": 9.96}, "ground_state": {"method": "r²SCAN", "program": "dft", "energy_above_hull_meV_per_atom": 29, "magnetic_order": "none"}, "notes_on_the_results": {"notes": ["The plasma frequency is 8.27 eV in the ab plane and 8.09 along c, with a root mean square of 8.21. On their own k-mesh, these sums have 0.29 states per eV and atom at the Fermi level.", "The resistivity times λ is 9.60 × 10⁻¹⁶ Ω m² in the ab plane and 9.96 along c, with a harmonic mean of 9.72."]}, "run_times": {"this_property": ["r²SCAN single point with band energies, 5 runs (4 atoms, 588 k-points): from 4 s (bands at 110 k-points) to 13 s (bands at 640 k-points) on 4 vCPUs (AMD EPYC), summing to 44 s.", "BoltzTraP2, band interpolation and Boltzmann transport, 3 runs (4 atoms, 4 bands): from 9 s (110 irreducible k-points) to 11 s (640 irreducible k-points) on 4 vCPUs (AMD EPYC), summing to 29 s.", "Together these used 4.9 vCPU-minutes."]}}